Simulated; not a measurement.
{"formula": "ZnSnP2", "space_group": "I-42d", "property": "the elastic constants, and the bulk, shear and Young's moduli", "method": {"name": "small strains, starting from the crystal as relaxed in optB88-vdW", "program": "VASP 6.6.1", "run_in": "optB88-vdW", "as_run": ["VASP strained the relaxed crystal, in optB88-vdW."], "in_general": "The cell is strained slightly along each independent direction, its atoms are relaxed, and the elastic constants are read from the stresses, in the ground state's own method and magnetic order. The moduli are Hill's means for a dense polycrystal at 0 K. They say how a perfect crystal gives at first, and nothing of when it yields or breaks. Our DFT code, VASP or ABINIT gives the forces and stresses, and our own scripts fit the constants to them. Outside our DFT code they also relax the atoms, and they correct VASP's stress for its cutoff."}, "notes": ["VASP strained the relaxed crystal, in optB88-vdW."], "structure": {"cell": {"a": 5.697, "c": 11.429}, "sites": [["Zn", "4a", 0, 0, 0], ["Sn", "4b", 0, 0, 0.5], ["P", "8d", 0.227, 0.25, 0.125]], "relaxed_in": "optB88-vdW", "starting_structure": "a calculated one from the Materials Project"}, "values": {"bulk_modulus_in_GPa": 65, "shear_modulus_in_GPa": 38, "Young's_modulus_in_GPa": 96}, "notes_on_the_results": {"notes": ["Elastic constants in GPa (atoms relaxed under strains of about 1%, x along a and y in the plane of a and b): C₁₁ = 98.4, C₁₂ = 48.1, C₁₃ = 48.0, C₃₃ = 101, C₄₄ = 50.4, C₆₆ = 50.0.", "A polycrystal, by Hill's mean: bulk modulus 65.0 GPa, shear modulus 38.3 GPa, Young's modulus 96.1 GPa, Poisson's ratio 0.25."]}, "run_times": {"this_calculation": ["The learned potential PET-OMat, finite-difference Hessian to precondition DFT's relaxation, 4 runs (8 atoms): 11 to 12 s each on 4 vCPUs (AMD EPYC), summing to 46 s.", "VASP, optB88-vdW relaxation in a fixed cell for the elastic constants, 4 runs (8 atoms, 288 k-points, 2 steps): 1.7 to 3.6 min each on 16 vCPUs, summing to 10 min.", "Together these used 2.7 vCPU-hours."]}}